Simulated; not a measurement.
{"formula": "GdH3", "space_group": "P6_3/mmc", "property": "band gap and magnetic moments under pressure", "method": {"name": "r²SCAN, from cells of slightly less and more volume with the shape and atoms relaxed, at 0 K", "program": "dft", "known_error": "In our tests of r²SCAN on nine mostly stiff crystals without moments, the gap's dE/d ln V was on average 1.0 eV from the measured one and its dE/dP 7 meV per GPa, though a soft crystal's error per GPa can be many times that, and those tests say nothing of a magnet's slopes."}, "notes": ["The remaining notes are on the crystal's structure and ground state.", "A real form can lie above another if it is made at high pressure or temperature. DFT can also misrank two forms, as r²SCAN puts rutile above anatase, and hcp Co above bcc.", "r²SCAN can choose the wrong magnetic order, or give one to a crystal that really has none."], "caution": "The crystal's structure or ground state is in some doubt; see the notes after the results.", "structure": {"cell": {"a": 3.72, "c": 6.701}, "sites": [["Gd", "2c", "1/3", "2/3", 0.25], ["H", "2b", 0, 0, 0.25], ["H", "4f", "1/3", "2/3", 0.5931]], "relaxed_in": "r²SCAN", "starting_structure": "a calculated one from the Materials Project"}, "values": {"gap_slope_with_pressure_meV_per_GPa": null, "gap_slope_with_log_volume_eV": null, "least_direct_gap_slope_with_log_volume_eV": null, "log_moment_slope_with_log_volume": 0.01, "hydrostatic_bulk_modulus_GPa": 82.8}, "measured": ["Measured on GdH3 (hcp, P-3c1): bulk modulus 80 GPa (pressure derivative fixed at 4, X-ray compression)."], "ground_state": {"method": "r²SCAN", "program": "dft", "energy_above_hull_meV_per_atom": 6, "band_gap_eV": 0.06, "magnetic_order": "antiferromagnetic", "kind_of_order_is_decided_in_this_method": false}, "notes_on_the_results": {"notes": ["With 1% less and more volume (steps of 0.01 in ln V), and the shape and atoms relaxed, in the same magnetic order, the pressure changes by +0.84 and −0.81 GPa, which is a bulk modulus of 82.8 GPa. Each 1% of volume changes a by 0.29% and c by 0.42%.", "The r²SCAN gap falls under 0.05 eV, which counts as none, when squeezed, so no slope is given. From the squeezed cell to the stretched one, the conduction bands begin 0.029, 0.059 and 0.089 eV above the top of the valence bands.", "The integral of the spin density's size, which is 1.78 μB per atom, changes by −0.01% when squeezed and by +0.01% when stretched, so d ln m/d ln V is 0.01.", "The remaining notes are on the crystal's structure and ground state.", "The crystal lies 6 meV per atom above another structure of this formula, a measured one (COD 1520968) in space group P-3c1.", "The magnetic order is undecided, since the lowest states are too close to rank with confidence.", "In r²SCAN, a gap as narrow as this crystal's is often half the real one, or less."]}, "run_times": {"this_property": ["r²SCAN relaxation in a fixed cell, 6 runs (32 atoms, 300 k-points, spin-polarised): from 24 s (1 step) to 53 s (4 steps) on 16 vCPUs (AMD EPYC), summing to 3.9 min.", "r²SCAN single point with band energies, 3 runs (32 atoms, 300 k-points, spin-polarised): from 43 s (bands at 95 k-points) to 54 s (bands at 149 k-points) on 16 vCPUs (AMD EPYC), summing to 2.5 min.", "Together these used 1.7 vCPU-hours."]}}